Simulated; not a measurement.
{"formula": "MgIn2GeO6", "space_group": "R3", "property": "electronic permittivity and Born charges", "method": {"name": "HSE06 perturbation theory, with the ions held, on the structure from r²SCAN", "program": "dft", "known_error": "In our tests of HSE06 on 19 crystals without moments, the electronic permittivity was typically 2% from the measured one, and at worst 35% too low."}, "notes": ["The indices and the reflectance, at normal incidence, hold well below the gap and above the vibrations, and the polarisability is by Clausius and Mossotti's relation. A single permittivity is a mean over directions, and the single index and the reflectance follow from the mean electronic permittivity. The principal indices are listed lowest first, and the birefringence is their spread.", "Tensors have x along a and y in the plane of a and b, and a Born tensor is that of the atom at its site's listed position, with a row for each direction of the field. An element's sites are numbered in the structure's order.", "The structure's stability wasn't tested in HSE06.", "The remaining notes are on the crystal's structure and ground state.", "The gap in r²SCAN is typically 20 to 30% too narrow, by our tests."], "structure": {"cell": {"a": 5.249, "c": 13.837}, "sites": [["Mg", "3a", 0, 0, 0], ["In", "3a", 0, 0, 0.2176], ["In", "3a", 0, 0, 0.721], ["Ge", "3a", 0, 0, 0.5081], ["O", "9b", 0.0279, 0.7296, 0.5987], ["O", "9b", 0.0505, 0.3363, 0.1054]], "relaxed_in": "r²SCAN", "starting_structure": "a calculated one from the Alexandria database"}, "values": {"electronic_permittivity": 3.8, "refractive_index": 1.95, "principal_refractive_indices": [1.913, 1.966, 1.966], "birefringence": 0.054, "reflectance_below_the_gap": 0.103, "electronic_polarisability_Å3_per_formula_unit": 12.7, "electronic_permittivity_tensor": [[3.87, 0, 0], [0, 3.87, 0], [0, 0, 3.66]], "born_charges_e": [{"site": "Mg", "mean": 2.21, "tensor": [[2.2, 0, 0], [0, 2.2, 0], [0, 0, 2.22]]}, {"site": "In1", "mean": 3.31, "tensor": [[3.5, -0.25, 0], [0.25, 3.5, 0], [0, 0, 2.92]]}, {"site": "In2", "mean": 3.42, "tensor": [[3.31, 0.06, 0], [-0.06, 3.31, 0], [0, 0, 3.63]]}, {"site": "Ge", "mean": 3.96, "tensor": [[4.03, 0.45, 0], [-0.45, 4.03, 0], [0, 0, 3.81]]}, {"site": "O1", "mean": -2.12, "tensor": [[-1.9, 0.08, -0.23], [0.21, -2.32, -0.03], [-0.3, -0.12, -2.14]]}, {"site": "O2", "mean": -2.18, "tensor": [[-2.12, -0.13, -0.38], [-0.09, -2.36, -0.25], [-0.49, -0.26, -2.05]]}]}, "ground_state": {"method": "r²SCAN", "program": "dft", "energy_above_hull_meV_per_atom": 42, "magnetic_order": "none"}, "run_times": {"this_property": ["HSE06 single point (10 atoms, 50 k-points): 8 s on 16 vCPUs (Intel Xeon).", "HSE06 DFPT permittivity and Born charges with their ground state (10 atoms, 50 k-points, further k-points of its own for the field's response): 61 s on 16 vCPUs (Intel Xeon).", "Together these used 18 vCPU-minutes."]}}